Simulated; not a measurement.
{"material": "amorphous Sn₅₂Si₂₆Zn₂₂ oxide", "family": "amorphous oxide semiconductors", "design": {"base": "Sn", "second": "Si", "second_percent": 26, "third": "Zn", "third_percent": 22, "fourth": null, "fourth_percent": 0}, "nominal_atomic_percent": {"O": 64.03, "Si": 9.35, "Sn": 18.71, "Zn": 7.91}, "method": "One cell of this glass, which learned potentials quenched from the melt and DFT then relaxed. One cell's values scatter about the glass's. Springs kept the hot anions from pairing. So fast a quench leaves more disorder than a real glass has, and the composition may really crystallise or unmix. VASP then calculated the cells in r²SCAN+rVV10 at one k-point, without spin. A cell counts as relaxed if no force is over 0.15 eV/Å. A learned potential proposes how the ions follow a strain or a field, and directions in which it slides are pinned. That can leave one cell's modulus a fifth too high. The moduli are Voigt's averages, an upper bound. Neighbours are counted within 1.32 times the cation's usual distance to its three nearest anions, and their means are over the cations. The mean bond length averages each kind of bond's median. The formation energy is from the elements' crystals and molecules, whose runs had their own cutoff and k-meshes, with no correction. The electrons' responses are plain r²SCAN's. ε∞ is from our DFT code, by perturbation theory on a 3×3×3 mesh, with the cells as VASP had relaxed them. The ions' part of κ is VASP's, with Born charges from a finite field at one k-point. The spectrum is VASP's, of independent electrons on a 3×3×3 mesh, with the empty bands raised by HSE06's shift. Tauc's line is fitted where α is 30,000 to 200,000 per cm, and no gap is given where it ends well below the cells' lowest transitions. The index is at 633 nm, from our DFT code's ε∞, with that spectrum's dispersion.", "check_against_measurements": {"summary": "Against measurements on dense films and bulk glasses of oxides and oxynitrides, this method's mean error, and its root-mean-square error in a change, were: density 1% low and 5% (45 cases); Young's modulus 18% low and 21% (29 cases); index 1% high and 3% (34 cases); dielectric constant κ 3% low and 37% (76 cases); Tauc gap 13% low and 23% (31 cases, and 1 with no value). Over amorphous materials of all sorts, they were 1% high and 2% for 50 bond lengths, and 1% high and 13% for 53 coordination numbers. No formation energy or thermal conductivity was compared. Those cases had ε∞ from VASP's finite field at one k-point, so the index and κ with our DFT code's ε∞ haven't been compared with measurements.", "properties": {"density": {"bar": "met", "least_change_taken_as_resolved": "12%"}, "Young's modulus": {"bar": "missed, with an error in a change of 21% (23% among films), against a bar of 11% and 64% for predicting no change", "least_change_taken_as_resolved": "26%"}, "refractive index": {"bar": "missed, with an error in a change of 4.1% among films, against a bar of 3.5% and 19% for predicting no change", "least_change_taken_as_resolved": "7%"}, "dielectric constant κ": {"bar": "missed, with an error in a change of 37% (45% among films), against a bar of 15% and 90% for predicting no change", "least_change_taken_as_resolved": "57%"}, "mean bond length": {"bar": "missed, with an error in a change of 2.7% among films, against a bar of 2% and 22% for predicting no change", "least_change_taken_as_resolved": "4%"}, "mean coordination number": {"bar": "missed, with an error in a change of 13% (15% among films), against a bar of 10% and 69% for predicting no change", "least_change_taken_as_resolved": "17%"}}}, "atoms_in_the_cell": {"O": 66, "Si": 10, "Sn": 19, "Zn": 8}, "density_g_per_cm3": 5.14, "youngs_modulus_gpa": 103.926, "mean_coordination": 5.054, "mean_bond_length_angstrom": 1.954, "formation_energy_ev_per_atom": -2.053, "static_dielectric_constant": 10.89, "refractive_index": 1.914, "bulk_modulus_gpa": 84.772, "shear_modulus_gpa": 40.105, "electronic_dielectric_constant": 3.537, "hse06_gap_between_levels_at_gamma_ev": 2.828, "failures": [], "structure_from_the_learned_potential": {"cubic_cell_side_angstrom": 11.006, "positions_angstrom": {"O": [[7.415, 5.94, 2.761], [8.744, 4.996, 8.724], [9.428, 7.776, 5.867], [3.138, 4.03, 3.993], [5.727, 6.005, 0.253], [4.647, 9.45, 2.773], [10.235, 10.339, 6.276], [7.718, 10.347, 7.82], [8.181, 10.78, 4.37], [4.656, 10.5, 6.362], [10.357, 7.054, 2.354], [4.988, 0.535, 0.688], [10.272, 1.381, 1.195], [4.32, 7.824, 7.066], [3.165, 8.6, 4.932], [2.495, 6.014, 6.933], [4.167, 3.229, 7.828], [1.409, 6.447, 3.807], [2.625, 7.463, 9.18], [7.403, 1.724, 0.403], [3.648, 1.974, 5.333], [1.894, 3.543, 6.485], [5.567, 3.574, 2.449], [1.006, 10.354, 9.172], [10.903, 0.427, 3.556], [10.351, 7.033, 8.539], [8.427, 2.205, 3.204], [8.398, 4.484, 6.098], [5.838, 0.915, 4.041], [1.805, 8.342, 2.135], [8.954, 6.565, 0.074], [3.715, 3.966, 10.359], [0.186, 8.789, 4.23], [0.562, 8.293, 10.666], [10.649, 3.759, 10.54], [1.635, 3.329, 1.556], [5.056, 6.465, 3.891], [7.194, 6.662, 6.466], [9.684, 0.327, 9.901], [1.547, 1.788, 9.898], [3.088, 1.053, 2.712], [8.527, 2.167, 8.756], [6.776, 8.293, 1.206], [1.243, 5.698, 0.172], [1.128, 2.388, 4.372], [5.658, 0.93, 8.627], [3.859, 8.775, 0.245], [4.522, 5.746, 8.595], [8.206, 4.012, 0.394], [0.908, 8.39, 6.673], [6.285, 4.034, 9.128], [6.924, 7.165, 9.318], [6.367, 2.378, 6.382], [6.943, 10.367, 10.375], [0.215, 1.35, 7.6], [5.863, 8.703, 5.18], [7.244, 10.782, 1.94], [1.159, 4.71, 8.775], [9.049, 1.747, 6.195], [3.444, 6.255, 1.754], [0.036, 5.366, 6.386], [2.76, 0.674, 7.754], [9.641, 9.63, 1.425], [1.568, 10.928, 1.055], [5.511, 9.22, 8.791], [7.817, 8.423, 3.531]], "Si": [[2.462, 3.041, 5.065], [6.572, 0.375, 0.584], [4.378, 9.025, 5.892], [0.604, 7.698, 3.104], [1.441, 0.845, 8.581], [6.447, 10.577, 8.803], [1.303, 4.844, 7.179], [10.633, 8.853, 5.781], [3.475, 6.78, 7.998], [4.609, 4.153, 9.02]], "Sn": [[1.739, 3.641, 10.536], [0.001, 10.226, 10.99], [6.928, 6.92, 4.527], [7.627, 3.456, 7.568], [9.389, 0.476, 7.808], [4.457, 1.393, 7.077], [9.226, 2.319, 10.66], [9.168, 0.28, 2.613], [2.3, 7.416, 0.313], [5.756, 8.186, 10.589], [6.403, 9.992, 3.634], [5.377, 5.509, 2.157], [3.518, 10.51, 1.511], [8.585, 7.678, 1.767], [1.144, 1.56, 2.431], [9.278, 6.121, 6.965], [7.524, 1.635, 4.905], [10.525, 5.756, 10.047], [7.401, 5.433, 10.247]], "Zn": [[2.114, 4.946, 2.659], [0.867, 8.411, 8.6], [7.359, 3.17, 1.918], [10.883, 1.224, 5.435], [6.414, 7.906, 7.608], [3.642, 7.773, 3.217], [4.479, 2.241, 3.441], [1.898, 7.217, 5.501]]}}, "structure_relaxed_by_dft": {"cubic_cell_side_angstrom": 10.996, "positions_angstrom": {"O": [[7.405, 5.908, 2.758], [8.735, 4.983, 8.703], [9.404, 7.768, 5.861], [3.137, 4.052, 3.985], [5.709, 5.998, 0.243], [4.638, 9.439, 2.781], [10.216, 10.331, 6.281], [7.709, 10.335, 7.812], [8.175, 10.76, 4.381], [4.672, 10.5, 6.345], [10.343, 7.029, 2.348], [4.981, 0.531, 0.688], [10.258, 1.391, 1.208], [4.314, 7.83, 7.066], [3.154, 8.596, 4.929], [2.511, 6.001, 6.925], [4.159, 3.237, 7.81], [1.412, 6.443, 3.796], [2.625, 7.446, 9.18], [7.405, 1.723, 0.422], [3.645, 1.981, 5.317], [1.881, 3.534, 6.475], [5.564, 3.566, 2.439], [1.001, 10.339, 9.156], [10.898, 0.416, 3.566], [10.327, 7.03, 8.536], [8.426, 2.205, 3.212], [8.4, 4.474, 6.074], [5.836, 0.915, 4.034], [1.796, 8.339, 2.124], [8.943, 6.563, 0.068], [3.714, 3.951, 10.356], [0.167, 8.779, 4.22], [0.557, 8.272, 10.658], [10.637, 3.75, 10.508], [1.63, 3.314, 1.547], [5.051, 6.456, 3.885], [7.176, 6.64, 6.469], [9.674, 0.317, 9.894], [1.545, 1.783, 9.897], [3.081, 1.046, 2.715], [8.517, 2.159, 8.752], [6.767, 8.276, 1.198], [1.239, 5.686, 0.188], [1.121, 2.408, 4.353], [5.656, 0.946, 8.618], [3.856, 8.769, 0.245], [4.53, 5.742, 8.599], [8.204, 4.02, 0.39], [0.899, 8.38, 6.663], [6.284, 4.024, 9.118], [6.936, 7.17, 9.301], [6.359, 2.379, 6.375], [6.938, 10.358, 10.368], [0.219, 1.356, 7.59], [5.859, 8.684, 5.185], [7.24, 10.756, 1.945], [1.171, 4.719, 8.771], [9.039, 1.753, 6.2], [3.437, 6.25, 1.74], [0.046, 5.387, 6.38], [2.768, 0.67, 7.752], [9.636, 9.612, 1.428], [1.564, 10.913, 1.049], [5.499, 9.218, 8.782], [7.803, 8.402, 3.525]], "Si": [[2.459, 3.054, 5.051], [6.569, 0.375, 0.592], [4.369, 9.021, 5.89], [0.597, 7.692, 3.093], [1.443, 0.843, 8.575], [6.438, 10.575, 8.8], [1.31, 4.842, 7.172], [10.611, 8.848, 5.772], [3.486, 6.774, 7.992], [4.61, 4.145, 9.015]], "Sn": [[1.735, 3.64, 10.525], [10.996, 10.205, 10.976], [6.921, 6.898, 4.525], [7.631, 3.449, 7.556], [9.384, 0.475, 7.807], [4.455, 1.4, 7.062], [9.212, 2.321, 10.658], [9.162, 0.275, 2.618], [2.297, 7.405, 0.312], [5.745, 8.172, 10.57], [6.396, 9.977, 3.644], [5.36, 5.499, 2.15], [3.513, 10.496, 1.513], [8.577, 7.668, 1.761], [1.137, 1.555, 2.428], [9.269, 6.112, 6.958], [7.52, 1.629, 4.903], [10.515, 5.754, 10.044], [7.389, 5.433, 10.23]], "Zn": [[2.085, 4.936, 2.646], [0.863, 8.405, 8.588], [7.379, 3.205, 1.933], [10.898, 1.231, 5.444], [6.454, 7.946, 7.589], [3.627, 7.756, 3.216], [4.481, 2.243, 3.428], [1.888, 7.2, 5.5]]}}, "run_times": ["melt and quench on the learned potential PET-MAD-S 1.6, 6 runs (100 to 103 atoms): 7,592 to 16,933 s each on 4 vCPUs (AMD EPYC, Intel Xeon).", "r²SCAN response to a field in our DFT code, 4 runs (100 to 103 atoms): 28 to 30 s each on one H100."]}